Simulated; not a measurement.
{"formula": "La2SiCl2", "space_group": "R-3m", "property": "refractive index and optical absorption", "method": {"name": "r²SCAN+rVV10 by independent particles, moved to HSE06's gap, without excitons, local fields, phonons or spin–orbit coupling", "program": "dft", "known_error": "In our tests on 54 crystals with direct gaps over 1.2 eV, it missed the refractive index measured below the gap by 3% on average, while Abbe numbers were about a quarter too high, and absorption near the edge was often only half the measured."}, "notes": ["Local fields would lower the index and the absorption most for light polarised perpendicular to its layers. In our tests on four layered semiconductors, that index less the one within the layers was 0.2 to 0.6 too high, so a large birefringence may be half the real one, and a small one many times too small or of the wrong sign. r²SCAN+rVV10 misplaces the f levels of La, so the transitions from or to them are unreliable.", "Coordinates of k are in the reciprocal axes of the conventional cell."], "caution": "The crystal's structure or ground state is in some doubt; see the notes after the results.", "values": {"refractive_index_at_long_wavelengths": 3.42, "electronic_permittivity": 11.7, "refractive_index_at_589_nm": 2.5, "refractive_index_at_589_nm_by_polarisation": {"across c": 2.06, "along c": 3.26}, "birefringence_at_long_wavelengths": 0.989, "birefringence_at_589_nm": 1.202, "abbe_number": null, "onset_of_direct_absorption_at_1_per_μm_eV": 0.8, "onset_above_band_gap_eV": 0.18, "onset_of_direct_absorption_at_10_per_μm_eV": 0.85, "direct_absorption_at_589_nm_per_μm": 26, "efficiency_of_an_ideal_solar_cell_0.5_μm_thick_by_direct_absorption_percent": 17.2}, "structure": {"cell": {"a": 4.351, "c": 27.916}, "sites": [["La", "6c", 0, 0, 0.3951], ["Si", "3a", 0, 0, 0], ["Cl", "6c", 0, 0, 0.2159]], "relaxed_in": "r²SCAN+rVV10", "starting_structure": "a calculated one, made by putting other elements into a structure from the Materials Project or the Crystallography Open Database and relaxing it with the learned potential PET-OMat"}, "ground_state": {"method": "r²SCAN+rVV10", "program": "dft", "energy_above_hull_meV_per_atom": 30, "magnetic_order": "none"}, "notes_on_the_results": {"notes": ["Every transition is moved up by 0.23 eV, which makes the least direct gap 0.80 eV, as in HSE06. The band gap in HSE06 is 0.61 eV, and without phonons nothing is absorbed between the two.", "The transition across r²SCAN+rVV10's least direct gap, at the zone-boundary point k = (0, 0.5, 1), is allowed: its Kane energy 2|p|²/m is 1.05 eV, as a mean over polarisations (1.6 across c and 0.00 along c).", "Some polarisation reaches 1 per μm at 0.80 eV, and at 1.24 eV all of them do, a spread of 0.44 eV. By axis, it is first reached at 0.80 eV across c and 1.24 eV along c.", "Up to 8 eV, the mean ε₂, smoothed by 0.1 eV, has peaks of 13 at 1.0 eV, 6.5 at 3.0 eV, 7.5 at 4.9 eV and 8.0 at 7.2 eV.", "Light of 589 nm lies above the direct gap, so the index there is the real part of a complex one, which we haven't tested and which can change fast with the wavelength. The mean index doesn't rise from 656 nm to 486, where it is 2.69 and 2.20, so it has no Abbe number.", "Sunlight (AM1.5G) offers 61.7 mA/cm² above the band gap of 0.61 eV, of which a film 500 nm thick on a mirror, with no reflection at its front, absorbs 54.7 by direct transitions. With only the radiative loss of a perfect absorber with that gap, a film's efficiency would be 17.2%.", "The onsets share the error of HSE06's gap. In our tests on 27 semiconductors to which it gave under 1 eV, HSE06 missed the measured gap by 0.2 eV on average.", "The remaining notes are on the crystal's structure and ground state.", "In r²SCAN+rVV10, a gap as narrow as this crystal's is often half the real one, or less."]}, "run_times": {"this_property": ["HSE06 single point with band energies (5 atoms, 100 k-points, bands at 4 k-points): 13 s on 16 vCPUs (Intel Xeon).", "r²SCAN+rVV10 single point with independent-particle optics (5 atoms, 256 k-points, 72 bands, k·p interpolation between the k-points): 26 s on 4 vCPUs (Intel Xeon).", "r²SCAN+rVV10 single point with independent-particle optics (5 atoms, 256 k-points, 1 k-point for the optics, 33 empty bands): 13 s on 4 vCPUs (Intel Xeon).", "Together these used 6.1 vCPU-minutes."]}}